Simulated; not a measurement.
{"material": "amorphous SiO₂/largely crystalline HfO₂ with an oxide layer of Pm, at 3.6×10¹⁴ cations/cm²", "family": "thinner and thicker dipole layers between amorphous silica and largely crystalline hafnia", "design": {"dopant": "Pm", "codopant": null, "share": 50, "cations": 4}, "added_cations_1e14_per_cm2": {"Pm": 3.63}, "method": "Learned potentials made this structure. NEP89 quenched the two films, and PET-MAD relaxed them, and then, with every mass set to 25 u, melted the middle of the stack at 5000 K, held it at 3200 K for 4.5 ps, cooled it to 1400 K in 9 ps and then to 100 K, and relaxed it. r²SCAN in our DFT code at 500 eV (PAW, Γ point, dipole correction) then relaxed it for up to 12 steps, towards 0.12 eV/Å. Atoms tagged 0 stayed where the potentials put them, and those tagged 2 moved as one body. The undoped stacks' and crystalline oxides' values were calculated beforehand in our DFT code, with the same PAW files. A threshold shift is the vacuum step of a blank, which is the same stack with a layer of HfO₂, less this stack's. The learned potential is poor for open 4f shells, so it melted La in place of Pm, and only the DFT relaxation tells the two apart. There Pm is trivalent, with its 4f electrons held in the core, so their levels are left out of the gap. The blank's layer has as many cations as this one. What HSE06 adds to the blank is taken from a blank with eight. No cell was tested for whether bonds still join the silica to the hafnia.", "check_against_measurements": "At this dose the method failed its check. With La, Al and Y, mean shifts from the blank were 0.165 V off, where predicting no shift gives 0.166, though the three came out in the measured order. From the stack with no layer, which wasn't the check's zero, they were 0.05 V off. The measured values were interpolated or scaled from other doses, and the other elements and quantities are unchecked at this one. No measured shift was compared for Pm.", "limits": "There is no silicon channel, gate metal or fixed charge, and the layer was put at the interface by hand. The potentials have no explicit long-range electrostatics. PET-MAD's energies favour large dipoles more than r²SCAN's do, so it probably exaggerates differences between layers. The slab's free faces can set its gap. The melt's height is fixed by an assumed volume for each oxide, which the added thickness mostly repeats.", "note": "This is one small glass. Its step scatters from glass to glass by 0.6 to 1.2 V, depending on the layer, so only the mean of many is a prediction. A state's shares are as our DFT code divides it among the atoms, and another division would give other shares.", "caution": "Some of these results are doubtful; see the notes after them.", "zero_of_the_shifts": "The blank only adds HfO₂ to HfO₂, which should shift nothing, yet its vacuum step lies 0.21 ± 0.05 V from that of the stack with no layer, for an unknown cause. So the zero of these shifts is unsure by about that much, and those from the blank were mostly more negative than the measured ones.", "threshold_shift_of_all_cells_V": {"mean": -0.421, "standard_error": 0.082, "cells": 128, "mean_from_the_stack_with_no_layer": -0.207}, "r2SCAN": {"vacuum_step_hafnia_less_silica_eV": -1.948, "slab_gap_eV": 4.02, "highest_filled_state_shares": {"Si": 0.02, "O": 0.95, "Hf": 0.0, "Pm": 0.02}, "lowest_empty_state_shares": {"Si": 0.0, "O": 0.39, "Hf": 0.61, "Pm": 0.0}, "threshold_shift_V": 0.124, "largest_force_left_eV_per_angstrom": 0.078, "dopants": {"Pm": {"effective_coordination_number": 4.8, "oxygen_bond_angstrom": 2.33, "share_of_its_oxygens_on_Si": 0.47, "share_of_its_oxygens_on_Hf": 0.65}}, "Si_O_Si_bridges": 43, "oxygens_on_one_Si": 10, "O_O_bonds": 0}, "structure_from_the_learned_potentials": {"cell_angstrom": [10.5, 10.5, 28.0], "elements": "Si O Si O O O O O O Si O O Si O O O Si O O O Si O O O Si O O O O O Si O Si Si Si Si Si Si O O O O O Si Si O O O Si O O Si O Si Si O O Si O Si O O O O Si O O O O O Si O O Hf O O O O O O O O Hf Hf O Hf O O Hf O O O O O O O O O Hf Hf Hf Hf Hf Hf Hf O Hf O O O O O Hf Hf Hf Hf O O O Hf O O O Hf O O O Hf O O O O O Hf Hf O O O O Hf O Hf O O O Pm O Pm O Pm O Pm O O", "tags": "0010100110000100011111110000010100001110001101101101011001100100011011102112212211121121212121122212121112211112112122112222112222121221121212211111111111", "positions_angstrom": [[4.132, 8.754, 5.889], [2.688, 8.373, 5.188], [1.357, 10.455, 12.62], [7.721, 10.191, 6.25], [1.458, 1.396, 11.824], [3.812, 10.216, 6.497], [1.936, 1.716, 6.008], [5.542, 1.381, 9.652], [4.127, 2.584, 14.271], [5.612, 3.394, 6.601], [0.353, 2.418, 8.098], [10.269, 0.332, 6.604], [8.254, 7.881, 8.425], [9.06, 2.84, 10.291], [8.756, 3.938, 7.86], [3.432, 5.638, 8.308], [9.342, 2.672, 8.691], [1.541, 3.013, 13.914], [7.314, 4.66, 15.327], [3.577, 0.002, 10.527], [3.276, 8.987, 11.04], [6.152, 4.077, 10.632], [7.875, 0.878, 11.823], [1.45, 6.17, 9.878], [0.407, 1.832, 6.559], [3.043, 1.366, 8.277], [9.001, 9.326, 8.408], [4.945, 4.82, 6.178], [0.233, 7.231, 5.509], [4.402, 8.569, 12.097], [9.237, 6.753, 5.947], [3.325, 7.989, 9.779], [8.638, 3.799, 6.233], [2.546, 6.866, 8.932], [3.883, 5.871, 6.752], [1.753, 7.31, 6.035], [1.133, 5.839, 11.44], [8.528, 2.294, 11.763], [3.804, 2.866, 10.208], [9.83, 2.774, 5.732], [2.514, 5.866, 5.857], [5.71, 3.415, 8.205], [9.859, 2.6, 12.712], [2.857, 3.343, 14.833], [7.04, 8.724, 6.031], [7.497, 3.318, 12.658], [8.237, 8.305, 12.319], [8.46, 1.379, 8.213], [5.381, 3.034, 9.713], [1.77, 9.223, 11.665], [4.424, 7.41, 6.777], [8.609, 7.022, 11.46], [5.634, 8.903, 5.227], [6.631, 4.607, 12.078], [0.962, 2.838, 12.402], [9.16, 6.843, 7.57], [8.917, 5.226, 5.52], [3.868, 1.294, 9.672], [8.148, 7.318, 9.909], [3.354, 1.25, 6.709], [6.888, 8.104, 7.553], [1.111, 4.169, 11.536], [7.098, 3.296, 5.936], [4.581, 2.198, 6.197], [8.854, 0.055, 7.363], [3.027, 4.936, 15.099], [10.44, 10.282, 13.462], [1.863, 7.658, 7.654], [10.111, 6.426, 11.64], [5.471, 4.834, 13.168], [0.792, 10.259, 14.904], [8.114, 7.74, 5.285], [9.192, 1.495, 22.758], [6.722, 1.434, 17.218], [0.248, 4.881, 15.59], [6.383, 1.492, 22.808], [9.193, 4.997, 22.756], [10.442, 8.754, 18.55], [1.453, 3.243, 20.997], [3.948, 8.493, 22.759], [2.936, 4.88, 18.811], [5.561, 4.92, 18.957], [1.591, 8.325, 17.489], [10.487, 10.242, 22.385], [7.977, 1.486, 19.164], [4.358, 3.31, 18.697], [3.943, 1.5, 22.754], [5.509, 3.307, 16.822], [7.82, 1.494, 21.286], [5.363, 1.541, 18.84], [3.984, 6.742, 20.8], [2.84, 1.694, 19.09], [9.199, 8.495, 22.759], [5.786, 8.324, 14.416], [2.91, 6.877, 16.939], [3.94, 4.997, 22.76], [6.382, 4.993, 22.81], [3.978, 3.25, 20.8], [5.928, 3.33, 14.737], [5.237, 6.744, 22.385], [6.968, 5.033, 17.31], [2.572, 4.995, 21.284], [9.392, 3.059, 18.779], [9.307, 6.917, 18.685], [4.277, 6.677, 18.537], [6.703, 3.244, 20.996], [10.49, 6.744, 22.381], [10.468, 1.211, 18.71], [8.161, 6.681, 17.111], [8.194, 3.124, 17.21], [0.421, 1.058, 15.824], [9.229, 3.242, 20.802], [1.694, 5.057, 16.876], [1.526, 1.561, 17.522], [7.82, 4.994, 21.285], [4.202, 10.242, 18.578], [9.232, 10.242, 20.801], [1.133, 4.994, 22.807], [7.001, 1.762, 15.13], [9.074, 10.202, 18.711], [1.133, 1.493, 22.812], [6.389, 8.495, 22.811], [6.706, 10.243, 20.993], [5.232, 3.244, 22.383], [5.489, 6.356, 16.894], [0.766, 8.896, 15.736], [6.708, 6.745, 20.999], [5.24, 10.242, 22.384], [1.456, 10.244, 20.997], [3.983, 10.24, 20.802], [5.215, 8.48, 18.538], [9.233, 6.745, 20.799], [2.608, 2.953, 16.443], [2.575, 8.495, 21.285], [2.569, 1.494, 21.286], [2.791, 8.404, 19.169], [0.578, 6.44, 17.893], [1.459, 6.746, 20.991], [2.253, 6.397, 12.437], [10.483, 3.242, 22.385], [2.517, 10.249, 17.365], [7.824, 8.494, 21.286], [1.14, 8.492, 22.808], [8.008, 8.489, 19.193], [5.328, 0.012, 16.882], [4.028, 6.831, 13.828], [8.41, 4.977, 19.074], [6.554, 9.644, 12.683], [7.601, 5.836, 11.923], [9.388, 3.303, 15.086], [8.066, 10.404, 17.022], [6.58, 8.469, 16.508], [2.222, 10.432, 14.038], [0.59, 3.508, 17.876]]}, "structure_after_r2SCAN": {"cell_angstrom": [10.5, 10.5, 28.0], "elements": "Si O Si O O O O O O Si O O Si O O O Si O O O Si O O O Si O O O O O Si O Si Si Si Si Si Si O O O O O Si Si O O O Si O O Si O Si Si O O Si O Si O O O O Si O O O O O Si O O Hf O O O O O O O O Hf Hf O Hf O O Hf O O O O O O O O O Hf Hf Hf Hf Hf Hf Hf O Hf O O O O O Hf Hf Hf Hf O O O Hf O O O Hf O O O Hf O O O O O Hf Hf O O O O Hf O Hf O O O Pm O Pm O Pm O Pm O O", "tags": "0010100110000100011111110000010100001110001101101101011001100100011011102112212211121121212121122212121112211112112122112222112222121221121212211111111111", "positions_angstrom": [[4.132, 8.754, 5.889], [2.688, 8.373, 5.188], [1.358, 10.503, 12.473], [7.721, 10.191, 6.25], [1.39, 1.445, 11.671], [3.812, 10.216, 6.497], [1.936, 1.716, 6.008], [5.543, 1.45, 9.698], [4.226, 2.603, 14.062], [5.612, 3.394, 6.601], [0.353, 2.418, 8.098], [10.269, 0.332, 6.604], [8.254, 7.881, 8.425], [9.038, 2.814, 10.294], [8.756, 3.938, 7.86], [3.432, 5.638, 8.308], [9.342, 2.672, 8.691], [1.591, 2.977, 13.809], [7.472, 4.587, 15.16], [3.635, 0.012, 10.525], [3.317, 8.988, 11.003], [6.079, 4.203, 10.583], [7.833, 0.848, 11.853], [1.45, 6.203, 9.887], [0.407, 1.832, 6.559], [3.043, 1.366, 8.277], [9.001, 9.326, 8.408], [4.945, 4.82, 6.178], [0.233, 7.231, 5.509], [4.436, 8.562, 12.075], [9.237, 6.753, 5.947], [3.373, 7.985, 9.748], [8.638, 3.799, 6.233], [2.546, 6.866, 8.932], [3.883, 5.871, 6.752], [1.753, 7.31, 6.035], [1.16, 5.907, 11.46], [8.489, 2.256, 11.75], [3.759, 2.898, 10.192], [9.83, 2.774, 5.732], [2.514, 5.866, 5.857], [5.71, 3.415, 8.205], [9.819, 2.614, 12.711], [2.948, 3.323, 14.662], [7.04, 8.724, 6.031], [7.406, 3.293, 12.572], [8.179, 8.305, 12.326], [8.46, 1.379, 8.213], [5.336, 3.098, 9.711], [1.793, 9.244, 11.568], [4.424, 7.41, 6.777], [8.654, 7.066, 11.461], [5.634, 8.903, 5.227], [6.66, 4.669, 12.006], [0.923, 2.868, 12.329], [9.16, 6.843, 7.57], [8.917, 5.226, 5.52], [3.876, 1.32, 9.673], [8.173, 7.338, 9.915], [3.354, 1.25, 6.709], [6.888, 8.104, 7.553], [1.037, 4.241, 11.536], [7.098, 3.296, 5.936], [4.581, 2.198, 6.197], [8.854, 0.055, 7.363], [3.111, 4.916, 14.927], [10.446, 10.292, 13.308], [1.863, 7.658, 7.654], [10.182, 6.572, 11.688], [5.537, 4.966, 13.122], [0.793, 10.294, 14.74], [8.114, 7.74, 5.285], [9.279, 1.451, 22.558], [6.792, 1.365, 17.017], [0.304, 4.891, 15.42], [6.47, 1.449, 22.608], [9.28, 4.954, 22.555], [10.508, 8.723, 18.337], [1.54, 3.2, 20.796], [4.035, 8.45, 22.559], [3.01, 4.86, 18.626], [5.633, 4.871, 18.764], [1.657, 8.308, 17.276], [10.574, 10.198, 22.184], [8.043, 1.438, 18.964], [4.429, 3.276, 18.478], [4.03, 1.456, 22.554], [5.602, 3.282, 16.627], [7.907, 1.451, 21.085], [5.429, 1.515, 18.638], [4.071, 6.699, 20.599], [2.91, 1.647, 18.902], [9.286, 8.452, 22.558], [5.806, 8.319, 14.396], [2.983, 6.868, 16.714], [4.027, 4.954, 22.559], [6.469, 4.949, 22.609], [4.065, 3.207, 20.599], [6.048, 3.291, 14.555], [5.324, 6.7, 22.185], [7.056, 5.01, 17.12], [2.658, 4.952, 21.083], [9.471, 3.01, 18.584], [9.385, 6.891, 18.484], [4.336, 6.636, 18.331], [6.79, 3.201, 20.795], [10.577, 6.7, 22.18], [10.537, 1.176, 18.518], [8.221, 6.68, 16.928], [8.293, 3.05, 17.016], [0.409, 1.086, 15.672], [9.316, 3.199, 20.601], [1.747, 5.039, 16.674], [1.596, 1.54, 17.338], [7.907, 4.951, 21.084], [4.26, 10.21, 18.376], [9.319, 10.199, 20.601], [1.22, 4.951, 22.606], [7.077, 1.701, 14.958], [9.145, 10.16, 18.512], [1.22, 1.449, 22.612], [6.476, 8.452, 22.61], [6.793, 10.2, 20.792], [5.319, 3.201, 22.182], [5.571, 6.323, 16.709], [0.793, 8.925, 15.562], [6.795, 6.702, 20.798], [5.327, 10.199, 22.183], [1.543, 10.201, 20.796], [4.069, 10.197, 20.602], [5.281, 8.436, 18.357], [9.32, 6.702, 20.598], [2.718, 2.921, 16.274], [2.662, 8.452, 21.085], [2.656, 1.451, 21.085], [2.858, 8.375, 18.961], [0.662, 6.427, 17.709], [1.546, 6.702, 20.79], [2.326, 6.43, 12.414], [10.57, 3.199, 22.185], [2.582, 10.232, 17.166], [7.911, 8.451, 21.086], [1.226, 8.449, 22.608], [8.082, 8.453, 19.0], [5.402, -0.054, 16.707], [4.124, 6.784, 13.764], [8.481, 4.936, 18.865], [6.515, 9.6, 12.669], [7.755, 5.778, 11.868], [9.468, 3.276, 14.999], [8.11, 10.308, 16.833], [6.633, 8.419, 16.435], [2.223, 10.538, 13.892], [0.663, 3.473, 17.679]]}, "notes_on_the_results": {"known_limit": "Where our DFT code holds a lanthanide's 4f shell in the core, it uses pslibrary's PAW files with an added f projector. That projector was set by agreement with VASP, so a repeat in VASP isn't wholly independent. "}, "run_times": ["melt and quench of 2 cells with the learned potential PET-MAD, 64 runs (154 atoms): 2,827 to 5,290 s each on 4 vCPUs (AMD EPYC).", "r²SCAN relaxation in our DFT code, 128 runs (154 atoms): 116 to 854 s each on 16 vCPUs (AMD EPYC, Intel Xeon).", "HSE06 single point in our DFT code, 4 runs (154 atoms): 492 to 603 s each on 16 vCPUs (AMD EPYC)."]}